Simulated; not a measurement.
{"formula": "Li2AgNpO6", "space_group": "C2/m", "property": "effective masses", "method": {"name": "r²SCAN without spin–orbit coupling or phonons, as the bare bands' conductivity masses, averaged over each edge's carriers at 300 K", "program": "The DFT code and BoltzTraP2 26.3.1", "known_error": "We have no test on f bands, whose masses depend strongly on the functional."}, "notes": ["A carrier's mass is the harmonic mean over directions.", "The distance to the next band is the least at one k-point, among the states within 0.1 eV of the edge.", "Values are capped at 50 mₑ. A heavier mass is only rough, and the interpolation's noise can make it far too light.", "In reality an actinide's 5f bands are much changed by spin–orbit coupling and by correlation, which are left out, so the figures for any edge that is made of them are only a rough guide.", "Coordinates of k are in the reciprocal axes of the conventional cell.", "The remaining notes are on the crystal's structure and ground state.", "Where empty 5f levels set the gap, that in r²SCAN can be far narrower than a hybrid functional's, and we haven't tested it against measurement."], "caution": "Some of these results are doubtful; see the notes after them.", "values": {"electron_mass_mₑ": 1.2, "electron_masses_by_direction_mₑ": {"along c": 0.79, "along b": 0.82, "normal to the bc plane": "over 50"}, "electron_density_of_states_mass_mₑ": 2.8, "effective_density_of_conduction_states_at_300_K_per_cm3": 1.2e+20, "conduction_bottom_at": "zone-boundary point k = (1, 0, −0.5)", "distance_to_the_next_conduction_band_eV": 0.43, "hole_mass_mₑ": 1.8, "hole_masses_by_direction_mₑ": {"along b": 1.5, "at 15° from [10−1]": 1.6, "at 25° from [101]": 2.5}, "hole_density_of_states_mass_mₑ": 3.3, "effective_density_of_valence_states_at_300_K_per_cm3": 1.5e+20, "valence_top_at": "zone-boundary point k = (0.5, 0.5, 0)", "distance_to_the_next_valence_band_eV": 0.23}, "structure": {"cell": {"a": 9.939, "b": 5.503, "c": 4.961, "beta": 113.62}, "sites": [["Li", "4i", 0.2574, 0, 0.8629], ["Ag", "2a", 0, 0, 0], ["Np", "2d", 0, 0.5, 0.5], ["O", "4i", 0.3264, 0, 0.5428], ["O", "8j", 0.0969, 0.2418, 0.8401]], "relaxed_in": "r²SCAN", "starting_structure": "a calculated one from the Alexandria database"}, "ground_state": {"method": "r²SCAN", "program": "dft", "energy_above_hull_meV_per_atom": 72, "magnetic_order": "none"}, "notes_on_the_results": {"notes": ["Electrons, whose edge lies at the zone-boundary point k = (1, 0, −0.5): 0.79 mₑ along c, 0.82 along b and 64 normal to the bc plane, with a harmonic mean of 1.20. Their density-of-states mass, with all bands and valleys, is 2.82 mₑ. At the edge's own wavevector, the next band lies 0.53 eV higher. Among the states within 0.1 eV of the edge, that vertical distance falls to about 0.43 eV.", "The gap of these bands, 0.51 eV, is well under HSE06's with spin–orbit coupling, 1.70, so their edges may be other states than the real ones, or have other shapes."]}, "run_times": {"this_property": ["r²SCAN single point with band energies, 5 runs (10 atoms, 196 k-points): from 9 s (bands at 129 k-points) to 10 s (bands at 320 k-points) on 16 vCPUs (Intel Xeon), summing to 48 s.", "BoltzTraP2, band interpolation and Boltzmann transport (10 atoms, 4 bands, 646 irreducible k-points): 9 s on 4 vCPUs (AMD EPYC).", "Together these used 13 vCPU-minutes."]}}